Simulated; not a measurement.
{"formula": "ZnSnSbAs", "space_group": "R3m", "property": "band gap's change with temperature", "method": {"name": "the non-adiabatic theory of Allen, Heine and Cardona, with r²SCAN's electrons and harmonic phonons from displaced atoms in a supercell, and a learned potential's thermal expansion", "program": "VASP 6.6.1, with our DFT code for the Born charges, the electronic permittivity and the expansion's effect on the gap; UPET 0.3.1 for the learned potentials; phonopy 4.13.0 to test the phonons; and our own scripts for the force constants, the longest polar waves, Fröhlich's estimate and the expansion", "known_error": "In our tests on tetrahedral group IV, III–V and II–VI semiconductors, 12 slopes near 300 K were typically 12% off measurement, mostly too gentle, and 15 zero-point shifts 40% off (most against the values in Miglio et al., arXiv:2011.12765), mostly too large in size, but other crystals may err far more: in LiH the method missed nearly all of the gap's measured fall from 0 to 300 K."}, "notes": ["The thermal expansion is by the quasi-harmonic approximation to first order, in the learned potential PET-OMAD, on a structure that the potential relaxed and DFT didn't. Its strains are put on the cell that is given, and DFT gives their effect on the gap.", "Such potentials' expansions are typically 10 to 20% off measurement, and sometimes far more, and they often err on which axis expands more.", "The phonons were calculated in one supercell, of 108 atoms and with one wave vector for its electrons, and interpolated to a mesh of 24×24×24, with a correction for longer polar waves.", "With Sb, spin–orbit coupling can change an edge and its shift.", "Each shift, and each change of the cell, is from the static crystal, whose atoms are at rest. A band edge's shift is positive upward in energy. The edges' wave vectors are the ground state's, and a real or warm crystal may order its valleys otherwise. Excitons, spin–orbit coupling and the phonons' anharmonicity are left out.", "The vibrations are calculated without rVV10, in the cell that was relaxed with it.", "The real gap of some compounds of divalent Sn widens with warming. If this is such a crystal, even the slope's sign may be wrong. After our tests, and with our DFT code, this method gave PbTe +0.03 meV/K in all and −0.08 at a fixed lattice, against a measured +0.3 to +0.5 (quoted in arXiv:1809.02643).", "Fröhlich's binding, αħω, is what the field of the polar phonons alone would give a carrier at its band edge, and is only for comparison. Its mass is the square of the mean of √m over directions and over the edge's bands, a polar phonon's energy from the edge.", "A band edge's k is in the reciprocal vectors of the cell that is given."], "caution": "Some of these results are doubtful; see the notes after them.", "values": {"slope_at_300_K_meV_per_K": null, "zero_point_shift_meV": null, "shift_at_300_K_meV": null}, "structure": {"cell": {"a": 4.262, "c": 21.247}, "sites": [["Zn", "3a", 0, 0, 0], ["Sn", "3a", 0, 0, 0.4716], ["Sb", "3a", 0, 0, 0.8686], ["As", "3a", 0, 0, 0.3502]], "relaxed_in": "r²SCAN+rVV10", "starting_structure": "a calculated one from the Alexandria database"}, "ground_state": {"method": "r²SCAN+rVV10", "program": "our DFT code", "energy_above_hull_meV_per_atom": 40, "band_gap_eV": 0.1, "band_gap_with_spin_orbit_eV": 0.0, "magnetic_order": "none"}, "notes_on_the_results": {"notes": ["No value is given.", "In VASP's runs for the vibrations its gap is only 0.12 eV, which is under the 0.2 eV from which we trust the theory.", "The run's numbers follow all the same, and may be far off.", "At a fixed lattice, zero-point motion moves the valence edge (at Γ) by +11 meV and the conduction edge (at the zone-boundary point k = (0, 0.5, 1)) by −14, and so the gap by −25.", "At 300 K these are +31, −54 and −85 meV.", "For comparison, the long-range field of polar phonons alone would bind a hole by 2 meV (α = 0.11, with ⟨√m⟩² = 0.23 electron masses), and an electron by 2 meV (α = 0.093, with ⟨√m⟩² = 0.18 electron masses).", "That is Fröhlich's αħω, with ε∞ = 15.4, ε₀ = 17.7 and a mean polar phonon of 22 meV.", "The phonons' mean energy is 17 meV.", "The atoms' root mean square displacements along one axis at 0 and 300 K are, in pm: Zn 5.0 and 12.1; As 4.4 and 10.5; Sn 4.0 and 10.9; Sb 4.0 and 10.6.", "The expansion changes the volume by +0.33% at 0 K and +0.64% at 300 K, by which temperature it has changed a by +0.10% and c by +0.43%.", "That would move the gap by +1 meV at 0 K and −4 meV at 300 K, with a slope of −0.018 meV/K.", "A second learned potential, PET-MAD, gives its own expansion, likewise of a structure that it relaxed, which moves the gap by +5 meV at 0 K and +9 meV at 300 K, with a slope of +0.024 meV/K.", "In all, the gap lies −24 meV from the static crystal's at 0 K, and −89 meV at 300 K.", "Near 300 K it changes by −0.274 meV/K: −0.256 by vibrations and −0.018 by expansion.", "With the static gap of 0.10 eV in r²SCAN+rVV10, that leaves 0.01 eV at 300 K.", "None of these shifts is settled.", "Halving that mesh moves the shifts at 0 and 300 K by 2 and 1 meV, and the slope by 0.00 meV/K.", "The gap is narrower than any on which the supercell's one wave vector has been tested, so that may screen the vibrations wrongly.", "In VASP's runs for the vibrations, the gap between the wave vectors of the ground state's edges is 0.12 eV before any shift.", "The remaining notes are on the crystal's structure and ground state.", "In r²SCAN+rVV10, a gap as narrow as this crystal's is often half the real one, or less."]}, "run_times": {"this_property": ["Our DFT code, r²SCAN single point (4 atoms, 392 k-points): 8 s on 4 vCPUs (AMD EPYC).", "Our DFT code, r²SCAN DFPT permittivity and Born charges with their ground state (4 atoms, 392 k-points, 2,646-point k-mesh for the density and further k-points of its own for the field's response): 73 s on 16 vCPUs (AMD EPYC).", "The learned potential PET-OMAD, relaxation, and quasi-harmonic phonons in supercells (4-atom unit cell): 27 s on 4 vCPUs (Intel Xeon).", "Our DFT code, r²SCAN+rVV10 single point, 7 runs (4 atoms, 392 k-points): 9 to 11 s each on 4 vCPUs (AMD EPYC), summing to 72 s.", "Our DFT code, r²SCAN+rVV10 single point with band energies, 7 runs (4 atoms): from 17 s (242 k-points, bands at 150 k-points) to 22 s (392 k-points, bands at 229 k-points) on 4 vCPUs (AMD EPYC), summing to 2.2 min.", "The learned potential PET-MAD, relaxation, and quasi-harmonic phonons in supercells (4-atom unit cell): 38 s on 4 vCPUs (Intel Xeon)."]}}